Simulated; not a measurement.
{"formula": "NaAsS2", "space_group": "P2_1/c", "property": "Seebeck coefficient against doping and temperature", "of": {"carriers": "holes"}, "method": {"name": "Boltzmann equation at a constant relaxation time, on r²SCAN's bands with spin–orbit coupling", "program": "The DFT code and BoltzTraP2 26.3.1", "known_error": "In our only tests with gaps over 1 eV in r²SCAN, on three oxides and TiCoSb, whose gaps reach 2.2 eV, it fell short of all 14 measured coefficients, typically by a third. Our checks add no k-points between the lines that a note describes, so a value can occasionally be off by several times what they show, above all where many bands cross near an edge, as in a supercell."}, "notes": ["Each mass is that of one parabolic band with as many holes and the same conductivity or Seebeck coefficient.", "The values without an axis are for grains of all orientations side by side. In so low a symmetry the axes are the conductivity's principal ones, which are found anew at each doping and temperature.", "While one sign of carrier conducts, the coefficient depends on how the relaxation time changes with energy, and not on its length. The second set of values has scattering in proportion to the density of states, which in doped crystals missed measurements by more, nearly always falling short, and sometimes had the wrong sign.", "Doping only moves the Fermi level in the static crystal's bands, which is crude at 10²¹ per cm³. Phonon drag and polarons are left out, and whether the crystal can be so doped or so heated isn't calculated.", "The remaining notes are on the crystal's structure and ground state.", "The gap in r²SCAN is typically 20 to 30% too narrow, by our tests."], "caution": "Some of these results are doubtful; see the notes after them.", "structure": {"cell": {"a": 5.855, "b": 11.526, "c": 5.608, "beta": 90.65}, "sites": [["Na", "4e", -0.0013, 0.1248, 0.2631], ["As", "4e", 0.4423, 0.1444, 0.7499], ["S", "4e", 0.0725, 0.1258, 0.7644], ["S", "4e", 0.4942, 0.6606, 0.1605]], "relaxed_in": "r²SCAN", "starting_structure": "a measured one from the Crystallography Open Database"}, "values": {"net_doping_per_cm3": [1e+18, 1e+19, 1e+20, 1e+21], "seebeck_coefficient_microvolt_per_K": {"300 K": [622, 425, 238, 98], "600 K": [733, 534, 339, 158], "900 K": [780, 585, 388, 196]}, "seebeck_coefficient_with_scattering_by_density_of_states_microvolt_per_K": {"300 K": [533, 336, 151, 22], "600 K": [644, 446, 251, 80], "900 K": [688, 512, 316, 130]}, "seebeck_coefficient_by_axis_microvolt_per_K": {"best conducting": {"300 K": [626, 429, 243, 104], "600 K": [737, 539, 343, 160], "900 K": [778, 586, 388, 195]}, "second": {"300 K": [599, 402, 220, 104], "600 K": [745, 547, 350, 166], "900 K": [789, 593, 396, 202]}, "third": {"300 K": [644, 446, 250, 77], "600 K": [710, 512, 317, 142], "900 K": [770, 573, 376, 188]}}, "conductivity_over_relaxation_time_1e18_per_ohm_m_s": {"300 K": [0.014, 0.14, 1.4, 11], "600 K": [0.0099, 0.099, 0.97, 8.0], "900 K": [0.007, 0.07, 0.69, 6.1]}, "conductivity_over_relaxation_time_by_axis_1e18_per_ohm_m_s": {"best conducting": {"300 K": [0.018, 0.18, 1.7, 14], "600 K": [0.013, 0.12, 1.2, 10], "900 K": [0.009, 0.09, 0.89, 7.9]}, "second": {"300 K": [0.014, 0.14, 1.3, 11], "600 K": [0.0095, 0.095, 0.94, 8.2], "900 K": [0.0071, 0.071, 0.7, 6.3]}, "third": {"300 K": [0.012, 0.12, 1.2, 7.4], "600 K": [0.0076, 0.076, 0.73, 5.5], "900 K": [0.005, 0.05, 0.49, 4.1]}}, "undoped_seebeck_coefficient_microvolt_per_K": {"900 K": -706}, "undoped_seebeck_coefficient_with_scattering_by_density_of_states_microvolt_per_K": {"900 K": -899}, "undoped_seebeck_coefficient_by_axis_microvolt_per_K": {"best conducting": {"900 K": -814}, "second": {"900 K": -608}, "third": {"900 K": -21}}, "undoped_conductivity_over_relaxation_time_1e18_per_ohm_m_s": {"900 K": 0.00084}, "undoped_conductivity_over_relaxation_time_by_axis_1e18_per_ohm_m_s": {"best conducting": {"900 K": 0.0017}, "second": {"900 K": 0.00061}, "third": {"900 K": 0.00018}}, "undoped_carriers_of_each_sign_per_cm3": {"900 K": 1.6e+16}, "fermi_level_below_the_valence_band_top_eV": {"300 K": [-0.12, -0.06, 0.01, 0.11], "600 K": [-0.31, -0.19, -0.07, 0.07], "900 K": [-0.54, -0.36, -0.18, 0.02]}, "conductivity_mass_in_electron_masses": {"300 K": [1.9, 2.0, 2.0, 2.6], "600 K": [2.9, 2.9, 2.9, 3.5], "900 K": [4.0, 4.0, 4.1, 4.6]}, "seebeck_mass_in_electron_masses": {"300 K": [2.7, 2.7, 2.9, 3.5], "600 K": [3.2, 3.2, 3.2, 3.3], "900 K": [3.2, 3.2, 3.2, 3.1]}, "highest_power_factor_over_relaxation_time_1e10_W_per_m_K2_s": {"300 K": 11, "600 K": 20, "900 K": 23}, "doping_at_that_power_factor_per_cm3": {"300 K": 5e+20, "600 K": 8e+20, "900 K": 1e+21}, "seebeck_coefficient_at_that_power_factor_microvolt_per_K": {"300 K": 129, "600 K": 172, "900 K": 196}, "gap_of_these_bands_eV": 1.55}, "ground_state": {"method": "r²SCAN", "program": "dft", "energy_above_hull_meV_per_atom": 0, "magnetic_order": "none"}, "notes_on_the_results": {"notes": ["The bands have a gap of 1.55 eV, against a gap of 1.55 eV without spin–orbit coupling.", "Within 0.3 eV of their top, the valence bands have maxima at the zone-boundary point k = (0.5, 0, 0) (one valley), at a point near k = (0.25, 0, −0.24) (2 valleys, 0.04 eV lower), at a point near k = (0.33, 0.5, −0.29) (2 valleys, 0.17 eV lower), at a point near k = (0.37, 0.06, −0.36) (2 valleys, 0.26 eV lower) and further off at other points. Here k is in the reciprocal axes of the conventional cell. Valleys with a barrier of under 15 meV between them count as one. Where two bands cross, the interpolation can make the crossing look like a valley.", "The sums count the calculated bands' states within 1.2 eV of the band edges, with BoltzTraP2's limit on the Fermi function's argument (fd._FD_XMAX) set to 60. For the second set, our script finds the mean squared velocity at each energy in bins of 0.005 meV, on up to eight randomly shifted k-meshes.", "BoltzTraP2 interpolated the bands from 1,818 k-points that symmetry leaves distinct, and misses further points near the edges by about 1 meV. The crystal's lattice planes lie up to 11.5 Å apart, so each k-point near a band edge was put on a line of 16 across the zone, at right angles to those planes. As a check, the sums were repeated with lines of half as many, and with a Fourier series that is smoother from one line to the next, each time with other random shifts. That changes the given tables of Seebeck coefficients and conductivities by 4% or less, with a coefficient's size taken as at least 86 μV/K and at most 500.", "At 900 K and light doping, the undoped crystal's own electrons and holes shrink the second set's values. Those values then hang on the gap.", "The undoped values hang on the gap, and the coefficient above all on the assumption that electrons and holes have the same relaxation time. At 900 K they hold only for a perfect crystal, since a real one's defects can outnumber so few carriers. At 300 and 600 K so few carriers cross the gap that they aren't given.", "The highest power factor is sought among the dopings of 10¹⁷ to 10²¹ per cm³ that give the coefficient the carriers' own sign, and leave the Fermi level within 0.5 eV of the gap. At 900 K it is still rising at one of those limits."]}, "run_times": {"this_property": ["r²SCAN+SOC single point with band energies, 3 runs (16 atoms, 24 k-points): from 26 s (bands at 39 k-points) to 82 s (bands at 212 k-points) on 16 vCPUs (AMD EPYC), summing to 3.0 min.", "r²SCAN+SOC single point with band energies, 6 runs (16 atoms, 24 k-points): from 1.7 min to 4.5 min (both of those: bands at 242 k-points) on 16 vCPUs (Intel Xeon), summing to 19 min.", "BoltzTraP2, band interpolation and Boltzmann transport, 3 runs (16 atoms, 14 bands): from 17 s (942 irreducible k-points) to 39 s (1,818 irreducible k-points) on 4 vCPUs (AMD EPYC), summing to 91 s.", "BoltzTraP2, band interpolation and search for valleys (16 atoms, 14 bands, 373 irreducible k-points): 3 s on 4 vCPUs (AMD EPYC).", "Together these used 6.0 vCPU-hours."]}}